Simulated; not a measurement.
{"material": "amorphous Si₇₅Y₁₇Al₈ oxynitride with 52% N", "family": "silicate glasses and oxynitrides", "design": {"base": "Si", "second": "Y", "second_percent": 17, "third": "Al", "third_percent": 8, "fourth": null, "fourth_percent": 0, "nitrogen": 52}, "nominal_atomic_percent": {"Al": 3.22, "N": 31.1, "O": 28.71, "Si": 30.14, "Y": 6.83}, "method": "One cell of this glass, which learned potentials quenched from the melt and DFT then relaxed. One cell's values scatter about the glass's. Springs kept the hot anions from pairing. So fast a quench leaves more disorder than a real glass has, and the composition may really crystallise or unmix. VASP then calculated the cells in r²SCAN+rVV10 at one k-point, without spin. A cell counts as relaxed if no force is over 0.15 eV/Å. A learned potential proposes how the ions follow a strain or a field, and directions in which it slides are pinned. That can leave one cell's modulus a fifth too high. The moduli are Voigt's averages, an upper bound. Neighbours are counted within 1.32 times the cation's usual distance to its three nearest anions, and their means are over the cations. The mean bond length averages each kind of bond's median. The formation energy is from the elements' crystals and molecules, whose runs had their own cutoff and k-meshes, with no correction. The electrons' responses are plain r²SCAN's. The spectrum is of independent electrons on a finer mesh, with the empty bands raised by HSE06's shift. Tauc's line is fitted where α is 30,000 to 200,000 per cm, and no gap is given where it ends well below the cells' lowest transitions. The index is at 633 nm, from ε∞ in a finite field, with that spectrum's dispersion.", "check_against_measurements": {"summary": "Against measurements on dense films and bulk glasses of oxides and oxynitrides, this method's mean error, and its root-mean-square error in a change, were: density 1% low and 5% (45 cases); Young's modulus 18% low and 21% (29 cases); index 1% high and 3% (34 cases); dielectric constant κ 3% low and 37% (76 cases); Tauc gap 13% low and 23% (31 cases, and 1 with no value). Over amorphous materials of all sorts, they were 1% high and 2% for 50 bond lengths, and 1% high and 13% for 53 coordination numbers. No formation energy or thermal conductivity was compared.", "properties": {"density": {"bar": "met", "least_change_taken_as_resolved": "12%"}, "Young's modulus": {"bar": "missed, with an error in a change of 21% (23% among films), against a bar of 11% and 64% for predicting no change", "least_change_taken_as_resolved": "26%"}, "refractive index": {"bar": "missed, with an error in a change of 4.1% among films, against a bar of 3.5% and 19% for predicting no change", "least_change_taken_as_resolved": "7%"}, "dielectric constant κ": {"bar": "missed, with an error in a change of 37% (45% among films), against a bar of 15% and 90% for predicting no change", "least_change_taken_as_resolved": "45%"}, "Tauc gap": {"bar": "missed, with an error in a change of 23%, against a bar of 9% and 39% for predicting no change", "least_change_taken_as_resolved": "26%"}, "mean bond length": {"bar": "missed, with an error in a change of 2.7% among films, against a bar of 2% and 22% for predicting no change", "least_change_taken_as_resolved": "4%"}, "mean coordination number": {"bar": "missed, with an error in a change of 13% (15% among films), against a bar of 10% and 69% for predicting no change", "least_change_taken_as_resolved": "17%"}}}, "atoms_in_the_cell": {"Al": 3, "N": 32, "O": 29, "Si": 31, "Y": 7}, "density_g_per_cm3": 3.361, "youngs_modulus_gpa": 161.298, "mean_coordination": 4.463, "mean_bond_length_angstrom": 1.899, "formation_energy_ev_per_atom": -2.069, "bulk_modulus_gpa": 96.506, "shear_modulus_gpa": 66.028, "failures": [], "structure_from_the_learned_potential": {"cubic_cell_side_angstrom": 10.726, "positions_angstrom": {"Al": [[0.25, 6.016, 3.262], [3.533, 5.54, 2.497], [9.343, 3.356, 2.224]], "N": [[9.317, 8.72, 3.63], [7.222, 7.353, 4.072], [5.186, 9.758, 1.973], [6.866, 9.903, 4.129], [3.537, 6.566, 8.819], [0.521, 10.14, 2.191], [6.143, 5.191, 5.386], [9.928, 4.191, 9.186], [0.227, 0.985, 4.773], [1.641, 2.158, 7.016], [8.368, 8.721, 6.181], [9.82, 6.246, 4.737], [7.538, 8.589, 1.357], [8.463, 6.578, 8.823], [4.023, 9.073, 7.736], [8.681, 4.599, 6.655], [2.748, 5.983, 0.881], [3.343, 3.653, 5.295], [4.773, 8.54, 10.617], [6.79, 10.673, 6.966], [8.227, 3.891, 0.748], [3.923, 3.768, 2.157], [0.321, 7.371, 2.03], [6.626, 4.934, 2.63], [6.317, 4.785, 8.119], [1.99, 8.694, 0.265], [1.39, 8.512, 4.437], [5.812, 2.011, 8.785], [4.234, 1.133, 6.683], [4.667, 4.291, 10.265], [8.885, 3.419, 4.155], [8.343, 1.711, 9.795]], "O": [[3.227, 0.025, 0.962], [3.18, 0.464, 9.033], [1.014, 0.531, 10.456], [4.655, 6.295, 3.563], [5.79, 2.121, 0.662], [1.61, 1.935, 2.616], [1.913, 10.264, 6.726], [5.3, 1.305, 3.605], [6.735, 6.08, 10.673], [0.422, 4.034, 5.211], [1.975, 5.341, 3.562], [10.042, 9.294, 10.404], [10.269, 0.364, 7.351], [9.643, 1.534, 2.77], [3.651, 7.657, 5.467], [6.677, 10.511, 10.308], [6.43, 2.745, 6.306], [10.409, 2.751, 0.644], [10.533, 4.655, 2.297], [3.058, 2.341, 0.095], [8.382, 1.002, 5.271], [5.96, 7.488, 8.401], [1.993, 4.5, 9.594], [4.169, 9.765, 4.422], [0.443, 6.416, 10.378], [0.169, 5.989, 7.861], [3.947, 3.62, 7.755], [3.186, 8.24, 2.512], [2.069, 5.779, 6.156]], "Si": [[6.241, 6.013, 3.865], [7.0, 4.914, 1.068], [5.886, 1.373, 7.148], [3.171, 2.545, 6.636], [2.611, 0.821, 10.457], [6.994, 4.301, 6.543], [6.851, 6.217, 8.983], [0.681, 9.833, 0.473], [3.342, 10.609, 7.538], [5.365, 10.468, 3.465], [3.334, 5.444, 10.056], [8.784, 7.637, 4.892], [6.7, 1.442, 10.153], [7.813, 10.265, 5.602], [0.239, 8.744, 3.146], [5.22, 3.603, 8.79], [0.804, 0.86, 6.449], [3.088, 8.517, 4.13], [1.497, 7.166, 0.769], [9.443, 1.819, 4.433], [0.519, 0.893, 3.056], [9.222, 3.069, 10.302], [9.593, 4.589, 5.172], [4.426, 8.024, 9.016], [3.639, 9.161, 1.136], [4.43, 3.054, 0.752], [7.669, 8.735, 3.052], [1.935, 4.569, 5.088], [9.322, 5.363, 8.04], [0.582, 5.189, 9.264], [6.147, 9.333, 0.675]], "Y": [[5.694, 8.706, 6.17], [1.567, 3.599, 1.399], [4.175, 5.592, 6.608], [9.12, 7.38, 0.253], [5.247, 3.289, 3.961], [8.845, 10.485, 8.674], [1.67, 7.886, 6.607]]}}, "structure_relaxed_by_dft": {"cubic_cell_side_angstrom": 10.71, "positions_angstrom": {"Al": [[0.237, 6.001, 3.259], [3.529, 5.527, 2.499], [9.302, 3.351, 2.201]], "N": [[9.313, 8.698, 3.618], [7.204, 7.367, 4.09], [5.175, 9.74, 1.963], [6.859, 9.912, 4.116], [3.523, 6.549, 8.798], [0.524, 10.121, 2.179], [6.153, 5.187, 5.389], [9.92, 4.192, 9.163], [0.212, 0.988, 4.766], [1.628, 2.163, 7.023], [8.369, 8.732, 6.181], [9.792, 6.235, 4.728], [7.534, 8.579, 1.358], [8.458, 6.595, 8.803], [3.968, 9.036, 7.704], [8.678, 4.589, 6.654], [2.771, 5.979, 0.883], [3.334, 3.653, 5.285], [4.764, 8.525, 10.591], [6.767, 10.651, 6.968], [8.195, 3.879, 0.711], [3.927, 3.761, 2.16], [0.343, 7.367, 2.04], [6.665, 4.953, 2.622], [6.312, 4.778, 8.115], [1.991, 8.674, 0.244], [1.395, 8.515, 4.454], [5.803, 2.007, 8.774], [4.218, 1.136, 6.672], [4.667, 4.273, 10.261], [8.853, 3.419, 4.142], [8.334, 1.689, 9.764]], "O": [[3.207, 0.027, 0.974], [3.202, 0.446, 9.032], [1.008, 0.524, 10.419], [4.656, 6.241, 3.579], [5.78, 2.087, 0.664], [1.613, 1.928, 2.616], [1.891, 10.258, 6.731], [5.286, 1.321, 3.586], [6.707, 6.089, 10.638], [0.413, 4.034, 5.202], [1.964, 5.328, 3.541], [10.035, 9.24, 10.38], [10.232, 0.37, 7.347], [9.62, 1.532, 2.758], [3.674, 7.642, 5.445], [6.672, 10.476, 10.277], [6.413, 2.744, 6.299], [10.389, 2.75, 0.634], [10.486, 4.656, 2.286], [3.047, 2.341, 0.096], [8.36, 1.021, 5.274], [5.941, 7.478, 8.353], [2.0, 4.478, 9.594], [4.17, 9.763, 4.418], [0.451, 6.377, 10.399], [0.192, 6.013, 7.87], [3.937, 3.618, 7.743], [3.183, 8.23, 2.513], [2.065, 5.792, 6.129]], "Si": [[6.254, 6.007, 3.869], [6.963, 4.898, 1.041], [5.869, 1.372, 7.14], [3.156, 2.549, 6.629], [2.604, 0.823, 10.442], [6.992, 4.294, 6.545], [6.847, 6.218, 8.958], [0.681, 9.812, 0.461], [3.332, 10.601, 7.525], [5.357, 10.465, 3.45], [3.338, 5.43, 10.044], [8.782, 7.637, 4.898], [6.693, 1.427, 10.129], [7.791, 10.268, 5.605], [0.257, 8.74, 3.159], [5.21, 3.597, 8.781], [0.787, 0.868, 6.446], [3.081, 8.52, 4.132], [1.512, 7.149, 0.78], [9.417, 1.825, 4.419], [0.512, 0.888, 3.047], [9.207, 3.054, 10.264], [9.564, 4.583, 5.162], [4.41, 8.009, 8.992], [3.634, 9.147, 1.128], [4.426, 3.032, 0.761], [7.662, 8.739, 3.048], [1.927, 4.567, 5.074], [9.322, 5.376, 8.028], [0.593, 5.172, 9.258], [6.138, 9.309, 0.671]], "Y": [[5.7, 8.661, 6.134], [1.551, 3.595, 1.405], [4.173, 5.588, 6.579], [9.113, 7.337, 0.297], [5.249, 3.298, 3.954], [8.818, 10.422, 8.657], [1.723, 7.894, 6.67]]}}, "run_times": ["melt and quench on the learned potential PET-MAD-S 1.6 (with VASP's single points, to correct its pressure), 6 runs (97 to 102 atoms): 4,392 to 5,096 s each on 4 vCPUs (AMD EPYC, Intel Xeon).", "r²SCAN+rVV10 relaxation in VASP, 6 runs (97 to 102 atoms): 198 to 1,526 s each on 16 vCPUs (AMD EPYC).", "r²SCAN response to a field in VASP, 4 runs (97 to 102 atoms): 930 to 1,464 s each on 16 vCPUs (AMD EPYC, Intel Xeon).", "r²SCAN+rVV10 force constants in VASP, 4 runs (97 to 102 atoms): 438 to 733 s each on 16 vCPUs (AMD EPYC).", "r²SCAN+rVV10 elastic constants in VASP, 6 runs (97 to 102 atoms): 577 to 1,147 s each on 16 vCPUs (AMD EPYC, Intel Xeon).", "HSE06 levels in VASP, 4 runs (97 to 102 atoms): 152 to 263 s each on 16 vCPUs (AMD EPYC).", "r²SCAN optical spectrum in VASP, 4 runs (97 to 102 atoms): 474 to 1,944 s each on 16 vCPUs (AMD EPYC)."]}